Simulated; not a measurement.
{"formula": "RuPdAl2", "space_group": "P4/mmm", "property": "electric field gradients and quadrupole couplings", "method": {"name": "r²SCAN", "program": "our DFT code", "known_error": "In our tests on 74 crystals, 83 quadrupole couplings of various elements lay typically 10% from the measured ones, and within 25% four times in five, though small ones can be far off."}, "notes": ["The gradients are for atoms at rest. Vzz is the tensor's principal value of largest size. A coupling is the size of eQVzz/h, for the isotope's tabulated quadrupole moment Q (Stone, IAEA, INDC(NDS)-0833, 2021).", "The gradient at Pd is what is left of large parts that cancel. In our repeats of gradients over 0.3 × 10²¹ V/m² that passed our other checks, our DFT code's and VASP's sizes differed by over a quarter at 3 of 36 sites of Pd and 12 of 55 of Pt."], "caution": "Some of these results are doubtful; see the notes after them.", "structure": {"cell": {"a": 4.198, "c": 3.073}, "sites": [["Ru", "1a", 0, 0, 0], ["Pd", "1c", 0.5, 0.5, 0], ["Al", "2e", 0, 0.5, 0.5]], "relaxed_in": "r²SCAN", "starting_structure": "a calculated one from the Alexandria database"}, "values": {"sites": {"Ru": {"Vzz_1e21_V_per_m2": 0.01}, "Pd": {"Vzz_1e21_V_per_m2": 6.65, "asymmetry": 0.0, "isotope": "105Pd", "quadrupole_coupling_size_MHz": 106, "highest_NQR_line_MHz": 31.8}, "Al": {"Vzz_1e21_V_per_m2": 1.37, "asymmetry": 0.56, "Vzz_axis": "at right angles to c", "isotope": "27Al", "quadrupole_coupling_size_MHz": 4.87, "highest_NQR_line_MHz": 1.38}}}, "ground_state": {"method": "r²SCAN", "program": "our DFT code", "energy_above_hull_meV_per_atom": 0, "magnetic_order": "none"}, "notes_on_the_results": {"notes": ["By Löwdin's projections, Al's p orbital along the axis of Vzz holds 0.71 electrons, and the two across it 0.74 each on average. These counts move charge from anions to cations, so they compare only between sites with like neighbours, and to about 0.03 electron. In our tests an imbalance of under 0.2 electron followed the gradient poorly.", "At Ru and Pd, a coarser mesh of k-points may change the gradient by up to a quarter, or by 0.04 × 10²¹ V/m² where it is small.", "At Ru the asymmetry comes out as 0.00, and 101Ru's coupling and highest NQR line as 0.125 and 0.037 MHz. Only Vzz is given as a value, and it shows only that the gradient is near zero, since in a metal so small a one may be mostly the k-mesh's noise."]}, "run_times": {"this_property": ["Our DFT code, r²SCAN single point with electric field gradients (4 atoms, 18,050 k-points): 17 s on 16 vCPUs (Intel Xeon).", "Our DFT code, r²SCAN single point with electric field gradients (4 atoms, 7,056 k-points): 21 s on 4 vCPUs (Intel Xeon).", "Our DFT code, r²SCAN single point (4 atoms, 3,630 k-points): 12 s on 4 vCPUs (Intel Xeon).", "Together these used 6.7 vCPU-minutes."]}}